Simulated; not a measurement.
{"formula": "SrPa2PuO8", "space_group": "I-4m2", "property": "effective masses", "method": {"name": "r²SCAN without spin–orbit coupling or phonons, as the bare bands' conductivity masses, averaged over each edge's carriers at 300 K", "program": "The DFT code and BoltzTraP2 26.3.1", "known_error": "We have no test on magnets or on bands as narrow as its electrons', whose masses depend strongly on the functional, and whose real carriers often hop as small polarons."}, "notes": ["A carrier's mass is the harmonic mean over directions.", "The distance to the next band is the least at one k-point, among the states within 0.1 eV of the edge.", "The masses are averaged over magnetic domains.", "A density-of-states mass is that of one band with both spins which would hold as many carriers.", "The moments are held in their order, which a real crystal may have lost at 300 K. Another order, even of nearly the same energy, can halve or double a heavy mass.", "In reality an actinide's 5f bands are much changed by spin–orbit coupling and by correlation, which are left out, so the figures for any edge that is made of them are only a rough guide.", "Coordinates of k are in the reciprocal axes of the conventional cell.", "The remaining notes are on the crystal's structure and ground state.", "Few compounds of Pa have been made, so a missing competing phase is likelier than usual.", "A partly filled 5f shell has several states in r²SCAN, and a calculation can end in one that is up to 0.1 eV per atom above the lowest, with another gap and another ranking of the magnetic orders.", "r²SCAN puts the filled 5f levels of plutonium too high and the empty ones too low, so the real gap may be much wider than r²SCAN's, as it was by 1.5 to 2 eV in our tests of three dioxides.", "r²SCAN can choose the wrong magnetic order, or give one to a crystal that really has none."], "caution": "Some of these results are doubtful; see the notes after them.", "structure": {"cell": {"a": 5.46, "c": 10.803}, "sites": [["Sr", "2a", 0, 0, 0], ["Pa", "2b", 0, 0, 0.5], ["Pa", "2c", 0, 0.5, 0.25], ["Pu", "2d", 0, 0.5, 0.75], ["O", "16j", 0.2326, 0.2399, 0.3703]], "relaxed_in": "r²SCAN", "starting_structure": "a calculated one from the Alexandria database"}, "values": {"electron_mass_mₑ": 5.8, "electron_masses_by_direction_mₑ": {"in the ab plane": 6.1, "along c": 5.1}, "electron_density_of_states_mass_mₑ": 3.3, "effective_density_of_conduction_states_at_300_K_per_cm3": 1.5e+20, "conduction_bottom_at": "Γ", "distance_to_the_next_conduction_band_of_its_spin_eV": 0.05, "distance_to_the_conduction_bottom_of_the_other_spin_eV": 0.75, "hole_mass_mₑ": 2.4, "hole_masses_by_direction_mₑ": {"in the ab plane": 1.7, "along c": 26}, "hole_density_of_states_mass_mₑ": 2.7, "effective_density_of_valence_states_at_300_K_per_cm3": 1.1e+20, "valence_top_at": "zone-boundary point k = (0.5, 0, 0.5)", "distance_to_the_next_valence_band_of_its_spin_eV": 0.32, "distance_to_the_valence_top_of_the_other_spin_eV": 1.06}, "ground_state": {"method": "r²SCAN", "program": "dft", "energy_above_hull_meV_per_atom": 33, "magnetic_order": "ferromagnetic", "kind_of_order_is_decided_in_this_method": false}, "notes_on_the_results": {"notes": ["The gap of these bands, 1.13 eV, is well under HSE06's, 2.77, so their edges may be other states than the real ones, or have other shapes.", "The remaining notes are on the crystal's structure and ground state.", "The ground state's moments on plutonium are the spins alone, without the orbital moments that spin–orbit coupling brings. The real moments on plutonium, and their order, may be quite different, or they may vanish.", "A distortion to a lower symmetry strains the crystal by up to 0.3%, which is averaged out in the structure that is given."]}, "run_times": {"this_property": ["r²SCAN single point with band energies, 6 runs (12 atoms, 240 k-points, spin-polarised): from 1.7 min (bands at 1 k-point) to 3.3 min (bands at 294 k-points) on 16 vCPUs (Intel Xeon), summing to 15 min.", "BoltzTraP2, band interpolation and Boltzmann transport (12 atoms, 4 bands, 604 irreducible k-points): 7 s on 4 vCPUs (AMD EPYC).", "Together these used 3.9 vCPU-hours."]}}